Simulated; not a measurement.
{"material": "amorphous SiO₂/largely crystalline HfO₂ with an oxide layer of Sn", "family": "dipole layers between amorphous silica and largely crystalline hafnia", "design": {"dopant": "Sn", "codopant": null, "share": 50}, "added_cations_1e14_per_cm2": {"Sn": 7.26}, "method": "Learned potentials made this structure. NEP89 quenched the two films, and PET-MAD relaxed them, and then, with every mass set to 25 u, melted the middle of the stack at 5000 K, held it at 3200 K for 4.5 ps, cooled it to 1400 K in 9 ps and then to 100 K, and relaxed it. r²SCAN at 500 eV (PAW, Γ point, dipole correction) then relaxed it for up to 12 steps, towards 0.12 eV/Å. Atoms tagged 0 stayed where the potentials put them, and those tagged 2 moved as one body. The undoped stacks' and crystalline oxides' values were calculated beforehand in the DFT code, with the same PAW files. A threshold shift is the vacuum step of a blank, which is the same stack with a layer of HfO₂, less this stack's.", "check_against_measurements": "This method missed its check: for six elements, differences between mean shifts were 0.32 V off, where 0.25 was allowed and predicting no change gives 0.44. That supports a large change's direction, and not its size. The other quantities are unchecked. No measured shift was compared for Sn.", "limits": "There is no silicon channel, gate metal or fixed charge, and the layer was put at the interface by hand. The potentials have no explicit long-range electrostatics. PET-MAD's energies favour large dipoles more than r²SCAN's do, so it probably exaggerates differences between layers. The slab's free faces can set its gap. The melt's height is fixed by an assumed volume for each oxide, which the added thickness mostly repeats.", "note": "This is one small glass. Its step scatters from glass to glass by 0.6 to 1.2 V, depending on the layer, so only the mean of many is a prediction. A state's shares are as the DFT code divides it among the atoms, and another division would give other shares.", "zero_of_the_shifts": "The blank only adds HfO₂ to HfO₂, which should shift nothing, yet its vacuum step lies 0.26 ± 0.05 V from that of the stack with no layer, for an unknown cause. So the zero of these shifts is unsure by about that much, and those from the blank were mostly more negative than the measured ones. This layer's mean shift is negative from the blank and positive from the stack with no layer, so the calculation doesn't show which way it moves a threshold.", "threshold_shift_of_all_cells_V": {"mean": -0.005, "standard_error": 0.066, "cells": 121, "mean_from_the_stack_with_no_layer": 0.246}, "left_out_of_the_mean_because": "the gap was under 0.2 eV", "r2SCAN": {"vacuum_step_hafnia_less_silica_eV": -2.343, "slab_gap_eV": 0.039, "highest_filled_state_shares": {"O": 0.95, "Si": 0.04, "Hf": 0.0, "Sn": 0.01}, "lowest_empty_state_shares": {"O": 0.57, "Si": 0.02, "Hf": 0.03, "Sn": 0.37}, "threshold_shift_V": 0.641, "largest_force_left_eV_per_angstrom": 2.746, "dopants": {"Sn": {"effective_coordination_number": 4.55, "oxygen_bond_angstrom": 2.005, "share_of_its_oxygens_on_Si": 0.52, "share_of_its_oxygens_on_Hf": 0.41}}, "Si_O_Si_bridges": 40, "oxygens_on_one_Si": 17, "O_O_bonds": 0}, "structure_from_the_learned_potentials": {"cell_angstrom": [10.5, 10.5, 29.0], "elements": "O O O O O Si Si Si Si O Si Si O O O O O O O O Si Si O O Si Si O O O O Si O O Si Si O O Si O O Si Si Si Si O Si O O O O O O Si Si O O O Si O O O O O Si O O O O O Si O O Hf O Hf Hf Hf Hf O O O O O O O O O O O Hf O O O O O O O O O O O O O O Hf Hf Hf O O O O O Hf Hf Hf O O O O O Hf Hf Hf Hf Hf Hf O Hf O Hf Hf O O O O O Hf Hf O O Hf O O O Sn O O Sn O O Sn Sn Sn O Sn O O O Sn O Sn O O O O O O O", "tags": "011010011110010011100101011000111100001111111011100001110000000000111001221111211121211221222121121212211212212121211212122122221122111121222112111111111111111111111111", "positions_angstrom": [[1.5, 6.109, 8.468], [9.412, 2.412, 11.859], [2.694, 0.88, 12.433], [9.453, 1.032, 5.141], [1.792, 10.335, 16.125], [4.208, 8.184, 6.146], [9.647, 2.476, 5.936], [8.367, 8.274, 12.598], [4.05, 1.232, 13.197], [0.99, 9.878, 11.129], [7.732, 4.972, 9.345], [3.072, 6.487, 8.334], [7.533, 4.379, 7.837], [10.061, 4.662, 13.163], [8.498, 3.562, 5.522], [2.8, 2.696, 7.46], [2.264, 1.246, 9.829], [1.451, 3.246, 12.298], [3.558, 9.461, 11.021], [9.347, 2.106, 7.499], [7.524, 4.675, 6.251], [10.434, 3.107, 12.93], [7.769, 8.031, 7.58], [9.362, 6.809, 15.243], [6.704, 9.218, 7.609], [10.476, 6.651, 8.805], [10.002, 8.312, 12.55], [3.265, 4.152, 5.376], [8.193, 6.123, 5.866], [9.105, 8.671, 5.34], [7.091, 4.769, 16.425], [4.629, 2.615, 12.522], [8.901, 0.282, 9.628], [2.409, 0.128, 11.004], [9.963, 10.041, 5.652], [0.976, 9.902, 5.133], [5.645, 8.907, 6.424], [2.952, 1.328, 8.324], [7.089, 1.233, 11.075], [8.475, 4.017, 15.717], [3.561, 8.228, 12.124], [0.669, 8.32, 11.421], [7.821, 2.633, 11.525], [4.987, 6.156, 10.6], [9.221, 5.693, 9.276], [2.338, 2.895, 5.903], [7.227, 3.427, 12.862], [3.838, 6.817, 9.683], [6.454, 5.913, 9.88], [3.351, 7.867, 7.499], [0.69, 3.065, 5.771], [9.98, 10.101, 7.274], [4.397, 5.188, 6.014], [7.449, 10.299, 10.296], [6.455, 9.404, 9.302], [4.831, 7.205, 11.858], [5.934, 4.643, 5.811], [2.359, 10.478, 5.748], [3.961, 5.355, 7.582], [3.424, 9.337, 5.326], [2.252, 0.192, 7.38], [2.692, 1.472, 5.153], [4.458, 0.77, 8.588], [8.807, 7.499, 6.473], [10.143, 7.243, 7.336], [4.354, 6.725, 5.399], [0.136, 7.68, 10.034], [7.76, 3.689, 10.304], [4.338, 4.713, 10.976], [9.003, 0.622, 8.056], [7.481, 0.161, 7.626], [2.037, 7.554, 11.927], [4.077, 4.962, 23.438], [5.227, 3.211, 23.863], [8.287, 8.593, 19.744], [5.571, 3.088, 18.445], [0.373, 6.72, 18.631], [0.225, 10.193, 17.718], [10.477, 3.221, 23.867], [1.43, 8.527, 18.232], [4.096, 1.622, 17.775], [1.767, 5.17, 18.32], [2.785, 3.219, 23.814], [6.682, 1.286, 18.23], [5.547, 4.962, 22.049], [9.441, 3.097, 19.857], [6.687, 5.318, 14.742], [5.546, 8.464, 22.047], [10.473, 10.22, 23.862], [5.418, 10.1, 17.893], [8.031, 10.218, 23.813], [8.073, 8.468, 21.855], [5.548, 1.465, 22.044], [3.797, 1.867, 14.684], [2.782, 10.216, 23.81], [1.771, 10.188, 20.31], [9.404, 6.783, 19.998], [2.826, 1.471, 21.855], [1.536, 3.156, 16.561], [2.824, 8.469, 21.85], [1.469, 1.267, 18.319], [5.224, 10.214, 23.86], [5.222, 6.712, 23.862], [6.859, 3.168, 20.186], [5.597, 6.824, 18.535], [1.412, 10.22, 22.337], [2.92, 1.377, 19.744], [8.075, 4.966, 21.858], [10.473, 6.717, 23.863], [7.792, 8.949, 14.026], [8.03, 6.721, 23.813], [6.673, 8.601, 18.623], [6.666, 3.215, 22.337], [8.182, 1.456, 19.658], [1.416, 3.221, 22.339], [4.69, 4.977, 18.327], [6.885, 6.484, 20.099], [8.077, 1.47, 21.856], [7.133, 10.282, 20.35], [8.034, 3.218, 23.814], [3.156, 4.969, 19.744], [4.075, 8.464, 23.436], [9.325, 8.467, 23.441], [8.363, 4.861, 19.701], [6.662, 6.714, 22.338], [9.328, 4.967, 23.442], [2.781, 6.719, 23.806], [4.08, 1.464, 23.438], [1.611, 6.82, 20.239], [0.528, 3.36, 18.326], [6.663, 10.216, 22.337], [0.296, 8.469, 22.051], [1.659, 3.232, 20.1], [4.152, 3.089, 19.911], [4.563, 10.126, 15.963], [9.436, 8.208, 17.83], [9.329, 1.47, 23.442], [2.941, 8.531, 19.686], [0.298, 1.473, 22.051], [2.826, 4.964, 21.853], [1.41, 6.718, 22.334], [9.788, 5.024, 18.196], [4.107, 6.805, 20.005], [0.296, 4.968, 22.049], [8.535, 5.479, 13.992], [9.472, 10.232, 16.089], [4.208, 10.248, 19.582], [3.018, 8.604, 15.641], [9.563, 1.874, 17.564], [6.91, 6.353, 16.962], [3.191, 4.076, 12.408], [6.251, 10.216, 14.688], [8.952, 1.909, 15.672], [9.454, 10.3, 19.358], [5.672, 3.608, 14.189], [7.759, 9.217, 11.461], [3.656, 8.722, 13.656], [7.148, 1.496, 14.914], [8.507, 8.364, 16.018], [5.82, 3.616, 16.25], [2.671, 1.603, 16.327], [4.235, 8.297, 17.935], [5.281, 0.209, 13.092], [10.337, 2.206, 14.289], [7.302, 4.216, 18.038], [7.937, 6.728, 12.551], [4.022, 4.763, 14.02], [6.837, 9.362, 16.373]]}, "structure_after_r2SCAN": {"cell_angstrom": [10.5, 10.5, 29.0], "elements": "O O O O O Si Si Si Si O Si Si O O O O O O O O Si Si O O Si Si O O O O Si O O Si Si O O Si O O Si Si Si Si O Si O O O O O O Si Si O O O Si O O O O O Si O O O O O Si O O Hf O Hf Hf Hf Hf O O O O O O O O O O O Hf O O O O O O O O O O O O O O Hf Hf Hf O O O O O Hf Hf Hf O O O O O Hf Hf Hf Hf Hf Hf O Hf O Hf Hf O O O O O Hf Hf O O Hf O O O Sn O O Sn O O Sn Sn Sn O Sn O O O Sn O Sn O O O O O O O", "tags": "011010011110010011100101011000111100001111111011100001110000000000111001221111211121211221222121121212211212212121211212122122221122111121222112111111111111111111111111", "positions_angstrom": [[1.5, 6.109, 8.468], [9.468, 2.362, 11.503], [2.893, 0.773, 12.449], [9.453, 1.032, 5.141], [2.319, 9.923, 16.194], [4.208, 8.184, 6.146], [9.647, 2.476, 5.936], [8.465, 8.178, 12.493], [4.26, 1.067, 13.229], [1.144, 9.804, 11.147], [7.748, 4.995, 9.312], [3.072, 6.487, 8.334], [7.533, 4.379, 7.837], [10.25, 4.495, 12.927], [8.498, 3.562, 5.522], [2.8, 2.696, 7.46], [2.344, 1.184, 9.873], [1.546, 3.144, 11.739], [3.701, 9.35, 11.121], [9.347, 2.106, 7.499], [7.524, 4.675, 6.251], [10.591, 2.966, 12.503], [7.769, 8.031, 7.58], [9.624, 6.534, 15.019], [6.704, 9.218, 7.609], [10.485, 6.646, 8.792], [10.091, 8.26, 12.519], [3.265, 4.152, 5.376], [8.193, 6.123, 5.866], [9.105, 8.671, 5.34], [7.325, 4.464, 16.183], [4.79, 2.443, 12.476], [8.922, 0.225, 9.619], [2.562, 0.046, 11.012], [9.963, 10.041, 5.652], [0.976, 9.902, 5.133], [5.645, 8.907, 6.424], [2.952, 1.328, 8.324], [7.068, 1.182, 11.009], [8.761, 3.914, 15.476], [3.624, 8.063, 12.145], [0.76, 8.263, 11.4], [7.855, 2.57, 11.37], [5.047, 6.091, 10.538], [9.25, 5.675, 9.279], [2.338, 2.895, 5.903], [7.381, 3.333, 12.777], [3.821, 6.748, 9.716], [6.508, 5.988, 9.812], [3.351, 7.867, 7.499], [0.69, 3.065, 5.771], [9.98, 10.101, 7.274], [4.397, 5.188, 6.014], [7.467, 10.243, 10.267], [6.46, 9.36, 9.299], [4.88, 7.038, 11.879], [5.934, 4.643, 5.811], [2.359, 10.478, 5.748], [3.961, 5.355, 7.582], [3.424, 9.337, 5.326], [2.252, 0.192, 7.38], [2.692, 1.472, 5.153], [4.458, 0.77, 8.588], [8.807, 7.499, 6.473], [10.143, 7.243, 7.336], [4.354, 6.725, 5.399], [0.175, 7.665, 10.028], [7.674, 3.702, 10.249], [4.556, 4.563, 10.839], [9.003, 0.622, 8.056], [7.481, 0.161, 7.626], [2.097, 7.456, 11.924], [4.26, 4.5, 23.164], [5.41, 2.749, 23.589], [8.602, 8.123, 19.516], [5.703, 2.747, 18.184], [0.554, 6.192, 18.381], [0.634, 9.612, 17.732], [10.66, 2.758, 23.593], [1.778, 7.901, 17.892], [3.957, 1.695, 17.549], [1.911, 4.567, 18.048], [2.968, 2.756, 23.54], [6.788, 1.014, 17.982], [5.731, 4.5, 21.775], [9.644, 2.717, 19.77], [6.875, 5.21, 14.562], [5.73, 8.002, 21.772], [10.657, 9.757, 23.588], [6.03, 9.678, 18.003], [8.215, 9.756, 23.538], [8.257, 8.006, 21.581], [5.731, 1.003, 21.77], [3.853, 1.706, 14.681], [2.965, 9.753, 23.535], [1.916, 9.701, 19.933], [9.613, 6.323, 19.808], [3.009, 1.008, 21.58], [0.91, 2.521, 16.159], [3.008, 8.007, 21.576], [1.558, 0.952, 18.116], [5.407, 9.752, 23.585], [5.405, 6.25, 23.588], [7.064, 2.748, 19.919], [5.798, 6.309, 18.258], [1.596, 9.758, 22.062], [3.116, 1.027, 19.476], [8.258, 4.504, 21.583], [10.656, 6.254, 23.589], [7.963, 8.728, 13.999], [8.214, 6.259, 23.538], [6.944, 7.986, 18.467], [6.849, 2.752, 22.063], [8.394, 1.114, 19.327], [1.599, 2.759, 22.064], [4.771, 4.565, 18.028], [7.018, 5.922, 19.874], [8.26, 1.008, 21.582], [7.197, 9.893, 19.895], [8.217, 2.756, 23.54], [3.32, 4.528, 19.504], [4.258, 8.001, 23.161], [9.508, 8.005, 23.166], [8.47, 4.462, 19.487], [6.845, 6.252, 22.064], [9.511, 4.504, 23.167], [2.964, 6.257, 23.531], [4.263, 1.002, 23.164], [1.824, 6.314, 19.951], [0.551, 2.897, 18.292], [6.846, 9.753, 22.063], [0.48, 8.007, 21.776], [1.87, 2.775, 19.908], [4.39, 2.704, 19.777], [5.15, 9.937, 16.009], [9.724, 7.736, 17.717], [9.512, 1.007, 23.167], [3.155, 8.065, 19.427], [0.481, 1.011, 21.776], [3.009, 4.502, 21.578], [1.594, 6.256, 22.06], [9.902, 4.577, 17.994], [4.306, 6.405, 19.724], [0.48, 4.506, 21.774], [8.703, 5.31, 13.722], [10.238, 9.666, 15.996], [4.346, 9.835, 19.138], [3.712, 8.571, 15.691], [9.47, 1.6, 17.513], [7.159, 5.991, 16.794], [3.295, 3.842, 12.118], [6.8, 10.242, 14.779], [9.642, 2.031, 15.49], [9.654, 9.872, 19.192], [5.743, 3.67, 13.93], [7.802, 9.189, 11.464], [3.708, 8.476, 13.733], [7.926, 1.304, 14.78], [8.959, 8.137, 15.809], [6.06, 3.334, 15.913], [2.596, 1.417, 16.132], [4.445, 7.726, 17.461], [5.507, 0.062, 13.316], [10.656, 1.953, 13.771], [7.446, 3.828, 17.782], [8.069, 6.624, 12.367], [3.981, 4.609, 13.783], [7.5, 9.305, 16.452]]}, "run_times": ["melt and quench of 2 cells with the learned potential PET-MAD, 64 runs (168 atoms): 2,210 to 6,397 s each on 4 vCPUs (AMD EPYC, Intel Xeon).", "r²SCAN relaxation, 126 runs (168 atoms): 108 to 1,826 s each on 16 vCPUs (AMD EPYC, Intel Xeon).", "HSE06 single point, 4 runs (168 atoms): 455 to 894 s each on 16 vCPUs (AMD EPYC, Intel Xeon)."]}